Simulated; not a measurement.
{"property": "core-level binding energies and their shifts (XPS)", "surface": "α-cristobalite SiO₂(101) with 4.9 single silanols per nm²", "species": "Nb(OEt)5 (pentaethoxoniobium), adsorbed whole. Its Nb is bonded to 1 O of the surface. It accepts 2 hydrogen bonds.", "structure_from": "r²SCAN+rVV10 in our DFT code relaxed it, after a search with a learned potential. It's the lowest structure found in which the adsorbate stays whole, and its reactions, which may lead lower, weren't searched for. In that functional it lies at -1.53 eV from the clean slab and the free adsorbate.", "series": ["Core levels after adsorption of compounds of Nb on α-cristobalite SiO₂(101) with 4.9 single silanols per nm², changing the ligands", "Core levels after adsorption of Nb(OEt)5 on the metals, nitrides and oxides that meet in selective deposition, changing the surface"], "slab": "The slab was cut from the bulk crystal, with two sheets of tetrahedra. Its lowest layers are held at the bulk's places, and their cut bonds are capped with H. Its top was annealed with the learned potential PET-MAD-S 1.6, and r²SCAN+rVV10 then chose among several forms. Here its cell has 69 O, 32 Si, 41 H, Nb and 10 C in all, on 1.63 nm², which makes 0.61 of the added species per nm².", "definition": "A binding energy is the energy that takes one electron out of that atom's core shell, with the other electrons relaxed and the nuclei held, as in the main line of an X-ray photoelectron spectrum (XPS). It counts from the clean face's vacuum level, with the substrate's own lines held where they are on the clean face, as spectra are aligned in practice. A measured spectrum counts from the sample's Fermi level, and so lies several eV lower, so it's the distances between the lines here, the substrate's included, that compare with one. A shift is this line less the other, so that a positive one is a higher binding energy. Its initial-state part is the change in the depth of the shell's Kohn–Sham level without a hole, and its final-state part is the rest, which is negative where the hole is better screened. Satellites, multiplets and vibrations are left out.", "method": "Plane-wave PAW DFT in VASP 6.6.1, in r²SCAN, HSE06 and PBEsol, all on that one structure, with a cutoff of 450 eV, real-space projectors, Gaussian smearing of 0.05 eV, the Γ point, and the Coulomb kernel cut off across the vacuum. The PAW files are O, Si_GW, H, Nb_sv and C. Each energy is the difference of two self-consistent total energies, with and without the hole (ΔSCF). The hole is spherical and has no spin, and the rest of the core is frozen. The runs have no spin. The electron leaves the slab. Our own classical correction turns the thin slab, with a hole in every cell, into a thick solid with one hole. It treats the hole as a charge in a layered dielectric (after Komsa and Pasquarello, Phys. Rev. Lett. 110, 095505, 2013), whose permittivity is the slab's own answer to a field in r²SCAN. With a hole the bands' fillings are held, with few or no empty bands, so VASP's warnings of too few bands and of their order are expected. The energy is minimised until a step gains under 3 meV, or for at most 16 steps (twice, if those still gain over 30), in PBEsol from the ground state's orbitals, and then in each other functional from the last one's. That aims at the state which grows out of the ground state, though where the hole pulls an empty level down, electrons can drift into it. Charges are Bader's, from critic2, and count the hole's own. They're only a rough guide to a shift, since a hole makes its atom's basin swell, and the border between two atoms of one element moves easily. So a species' gain of Bader electrons overstates what the hole draws from the slab, most of all where its atom is bonded to the surface. A bond here is a distance within about 0.4 Å of the sum of two covalent radii.", "scale": "The calculation gives only differences, so each functional is made to match one measured line of each element, which no shift depends on: Nb 3d5/2 at 202.3 eV from the Fermi level in niobium (as given by the X-Ray Data Booklet), with HSE06 made to match r²SCAN on NbCl5 gas instead; O 1s at 539.9 eV in H2O gas (as given by Ozaki et al., 2016); C 1s at 290.84 eV in CH4 gas (as given by Wang and Chong, 2025); Si 2p3/2 at 107.1 eV in SiH4 gas (our estimate from the 107.3 eV that Ozaki et al., 2016 give for Si 2p, which we take for the doublet's centre). ", "known_errors": "Our lab check was on OH, water and small molecules on oxides, half of them on TiO₂. r²SCAN missed 14 measured shifts between two lines of one element in one sample by 0.30 eV on average, or 11% of their mean size (HSE06 by 0.31 eV and PBEsol by 0.29 eV), and by 1.1 at most, and had the right sign in 14 of the 14 of 0.2 eV or more. It missed 4 distances between lines of unlike elements by 0.34 eV on average, or 0.16% (HSE06 by 0.26 eV and PBEsol by 0.53 eV), and by 0.5 at most. That met our own marks. It had no case like this one, with such a species on this sort of substrate, so these values' errors may be larger. A transition metal's own line in a compound is less sure: r²SCAN missed 6 measured shifts of Ti, Cr, Fe and Co between gases by 0.45 eV on average, or 18% (HSE06 by 0.30 eV). The scale of Nb is set in a metallic crystal, and carries over to other materials less well. On such scales r²SCAN's binding energies of gases were off from measurements by -0.1 to +0.1 eV for Sn, -1.2 to -0.3 eV for Ti, -1.1 to -0.3 eV for Cr, +0.3 to +0.4 eV for Fe and +0.2 to +0.9 eV for Co (at most 0.3%), and no other element was tested. A distance between such a line and another element's has that error too, and shifts between like compounds should be surer. On the molecules by which we chose the PAW files, r²SCAN's shifts differed on average from those of all-electron PySCF, whose whole core relaxes, by 0.12 eV for Nb (5%; 2 molecules; 0.08 eV in the final-state part alone), 0.03 eV for O (2%; 8 molecules; 0.05 eV in the final-state part alone), 0.05 eV for C (1%; 10 molecules; 0.03 eV in the final-state part alone) and 0.18 eV for Si (7%; 6 molecules; 0.11 eV in the final-state part alone). In tests on a few insulators and semiconductors, a line moved by 0.03 eV on average and 0.16 at most with the holes twice as far apart, at the same coverage (21 holes, in PBEsol); by 0.03 eV on average and 0.10 at most with a thicker slab (9 holes, in PBEsol); by 0.01 eV on average and 0.08 at most with a finer k-mesh (15 holes, in PBEsol); by 0.03 eV on average and 0.13 at most with a cutoff of 600 eV and exact projectors (9 holes, in r²SCAN). Between our thin slabs of one compound, the distance of the substrate's own lines from each other varies by up to about 0.4 eV (0.7 in SrTiO₃). No shift of a surface species from a free molecule was checked against measurements, and such a one also has the error of the face's vacuum level. The lines are for this coverage, and include the field of the species in the other cells. In three PBEsol tests outside metals, a quarter of the coverage moved a line by 0.14 to 0.37 eV, or 14 to 27% of the species' change to the vacuum level. A line also depends on its structure: bonds 0.02 Å shorter moved one molecule's Hf 4f by 0.22 eV.", "substrate": {"about": "Its own lines are of a hole on one atom near the clean slab's middle, which is only 4 Å under its outermost atoms, moved by their initial-state shifts to the mean of that element's atoms there.", "binding_energy_eV": {"Si 2p3/2": {"r²SCAN": 108.64, "HSE06": 108.69, "PBEsol": 108.4}, "O 1s": {"r²SCAN": 537.97, "HSE06": 537.95, "PBEsol": 537.94}}, "electronic_permittivity_in_the_slab's_middle_in_r²SCAN": 2.2, "change_of_the_vacuum_level_from_the_clean_face's_in_r²SCAN_eV": -0.29}, "lines": [{"line": "Nb 3d5/2", "atom": "Nb1", "which_is": "Nb in Nb(OEt)5, bonded to 5 O, and to O of the surface", "atoms_like_it_with_itself": 1, "bond_lengths_ang": {"O": [1.88, 1.9, 1.91, 1.97, 2.0], "surface O": [2.38]}, "height_over_the_clean_face's_outermost_heavy_atom_ang": 2.2, "binding_energy_eV": {"r²SCAN": 212.15, "HSE06": 212.31, "PBEsol": 211.6}, "shifts": [{"from": "free Nb(OEt)5's Nb bonded to 5 O", "eV": {"r²SCAN": 0.08, "HSE06": 0.09, "PBEsol": 0.02}, "initial-state_part_in_r²SCAN_eV": 0.69, "final-state_part_in_r²SCAN_eV": -0.61}], "in_r²SCAN": {"bader_charge_without_and_with_the_hole_e": [2.82, 2.65], "species'_gain_of_bader_electrons_with_the_hole": 0.1, "correction_for_the_hole's_images_already_included_eV": 2.28}}, {"line": "O 1s", "atom": "O2", "which_is": "O in Nb(OEt)5, bonded to C and Nb", "atoms_like_it_with_itself": 5, "bond_lengths_ang": {"C": [1.4], "Nb": [1.91]}, "height_over_the_clean_face's_outermost_heavy_atom_ang": 2.6, "binding_energy_eV": {"r²SCAN": 536.27, "HSE06": 536.27, "PBEsol": 536.36}, "shifts": [{"from": "the substrate's own line", "eV": {"r²SCAN": -1.71, "HSE06": -1.69, "PBEsol": -1.58}, "initial-state_part_in_r²SCAN_eV": -0.75, "final-state_part_in_r²SCAN_eV": -0.96}, {"from": "free Nb(OEt)5's O bonded to C and Nb", "eV": {"r²SCAN": -0.21, "HSE06": -0.22, "PBEsol": -0.25}, "initial-state_part_in_r²SCAN_eV": 0.33, "final-state_part_in_r²SCAN_eV": -0.54}], "in_r²SCAN": {"bader_charge_without_and_with_the_hole_e": [-1.17, -0.71], "species'_gain_of_bader_electrons_with_the_hole": 0.07, "range_of_the_like_atoms'_initial-state_shifts_from_this_one_eV": [-0.17, 0.27], "correction_for_the_hole's_images_already_included_eV": 2.3}}, {"line": "C 1s", "atom": "C3", "which_is": "C in Nb(OEt)5, bonded to 2 H, O and C", "atoms_like_it_with_itself": 5, "bond_lengths_ang": {"H": [1.1, 1.1], "O": [1.4], "C": [1.52]}, "height_over_the_clean_face's_outermost_heavy_atom_ang": 2.6, "binding_energy_eV": {"r²SCAN": 291.48, "HSE06": 291.53, "PBEsol": 291.44}, "shifts": [{"from": "free Nb(OEt)5's C bonded to 2 H, O and C", "eV": {"r²SCAN": -0.14, "HSE06": -0.14, "PBEsol": -0.18}, "initial-state_part_in_r²SCAN_eV": 0.45, "final-state_part_in_r²SCAN_eV": -0.59}], "in_r²SCAN": {"bader_charge_without_and_with_the_hole_e": [0.59, -0.54], "species'_gain_of_bader_electrons_with_the_hole": 0.06, "range_of_the_like_atoms'_initial-state_shifts_from_this_one_eV": [-0.36, 0.02], "correction_for_the_hole's_images_already_included_eV": 2.31}}, {"line": "C 1s", "atom": "C4", "which_is": "C in Nb(OEt)5, bonded to 3 H and C", "atoms_like_it_with_itself": 5, "bond_lengths_ang": {"H": [1.09, 1.09, 1.09], "C": [1.52]}, "height_over_the_clean_face's_outermost_heavy_atom_ang": 1.3, "binding_energy_eV": {"r²SCAN": 289.78, "HSE06": 289.79, "PBEsol": 289.75}, "shifts": [{"from": "free Nb(OEt)5's C bonded to 3 H and C", "eV": {"r²SCAN": -0.52, "HSE06": -0.53, "PBEsol": -0.55}, "initial-state_part_in_r²SCAN_eV": 0.23, "final-state_part_in_r²SCAN_eV": -0.75}], "in_r²SCAN": {"bader_charge_without_and_with_the_hole_e": [-0.01, -1.12], "species'_gain_of_bader_electrons_with_the_hole": 0.05, "range_of_the_like_atoms'_initial-state_shifts_from_this_one_eV": [-0.18, 0.11], "correction_for_the_hole's_images_already_included_eV": 2.22}}, {"line": "O 1s", "atom": "O5", "which_is": "surface O bonded to H and Si, and to Nb of the species", "atoms_like_it_with_itself": 1, "bond_lengths_ang": {"H": [0.97], "Si": [1.65], "species Nb": [2.38]}, "hydrogen_bonds": ["donated to O, 2.25 Å from the H"], "height_over_the_clean_face's_outermost_heavy_atom_ang": 0.0, "binding_energy_eV": {"r²SCAN": 538.79, "HSE06": 538.82, "PBEsol": 538.69}, "shifts": [{"from": "the substrate's own line", "eV": {"r²SCAN": 0.82, "HSE06": 0.87, "PBEsol": 0.75}, "initial-state_part_in_r²SCAN_eV": 0.75, "final-state_part_in_r²SCAN_eV": 0.07}], "in_r²SCAN": {"bader_charge_without_and_with_the_hole_e": [-1.5, null], "correction_for_the_hole's_images_already_included_eV": 2.13}}], "agreement_of_the_functionals": {"shifts_whose_sign_they_agree_on": 5, "shifts_whose_sign_they_disagree_on": 0, "other_shifts_within_0.1_eV_of_zero_in_one_or_more": 1, "their_mean_span": "0.07 eV, or 12% of the shifts' mean size"}, "clean_face's_top_atoms'_binding_energies_in_r²SCAN_eV": ["O bonded to H and Si, 0.3 Å deep: 538.52", "O bonded to 2 Si, 1.3 Å deep: 538.13", "O bonded to 2 Si, 1.9 Å deep: 538.04", "O bonded to 2 Si, 2.9 Å deep: 537.98"], "structure": {"about": "In Å, with z along the outward normal. The atoms with lines are numbered, and the rest of the species and the slab's nearest atoms follow.", "cell_ang": [[12.857, 0.0, 0.0], [-2.052, 12.692, 0.0], [0.0, 0.0, 24.0]], "atoms": ["Nb1 0.00 0.00 0.00", "O2 0.67 -1.73 0.44", "C3 1.68 -2.71 0.40", "C4 3.85 -0.15 -0.91", "O5 0.55 -0.73 -2.19", "C -2.92 1.12 1.98", "C -1.48 1.48 2.24", "O -0.60 0.49 1.71", "H -3.58 1.89 2.40", "H -3.12 1.05 0.91", "H -3.18 0.17 2.44", "H -1.24 2.44 1.78", "H -1.28 1.55 3.31", "C 3.08 1.05 -0.39", "O 1.75 0.74 -0.05", "H 3.36 -0.57 -1.79", "H 3.93 -0.93 -0.14", "H 4.86 0.16 -1.19", "H 3.08 1.84 -1.15", "H 3.57 1.46 0.50", "C -0.41 4.00 -0.58", "C 0.03 2.78 -1.36", "O -0.65 1.61 -0.93", "H -1.49 4.13 -0.63", "H -0.11 3.92 0.47", "H 0.07 4.89 -1.00", "H 1.11 2.64 -1.24", "H -0.17 2.92 -2.42", "C 2.48 -2.71 1.68", "H 2.93 -1.73 1.86", "H 1.84 -2.95 2.53", "H 3.28 -3.46 1.63", "H 2.34 -2.51 -0.46", "H 1.21 -3.69 0.24", "C -2.16 -3.26 -0.42", "C -2.34 -1.90 0.22", "O -1.72 -0.87 -0.56", "H -2.62 -4.03 0.20", "H -2.62 -3.29 -1.41", "H -1.10 -3.49 -0.54", "H -1.92 -1.89 1.23", "H -3.40 -1.65 0.29", "H 0.41 -1.69 -2.24", "H -2.58 -0.80 -1.84", "Si 0.67 0.06 -3.63", "H -2.48 2.11 -1.69", "H 1.67 -3.91 -2.21", "O -1.82 4.34 -3.55", "O 0.72 4.49 -4.23", "O -3.27 -0.80 -2.58", "O -0.67 0.87 -3.95", "O 0.87 -1.06 -4.77", "O 1.92 1.08 -3.54", "O -2.33 -2.87 -4.04", "O -3.22 2.60 -2.09", "O 4.02 -3.82 -2.18", "O 3.06 -2.24 -3.98", "O 0.77 -3.89 -2.58", "O 6.22 2.23 -2.49", "O 2.49 5.53 -2.52", "O -3.47 -5.25 -3.52", "Si -0.75 5.10 -4.48", "Si -3.03 3.26 -3.55", "H 7.11 2.10 -2.12", "Si -3.23 -1.51 -3.99", "O 4.44 1.25 -4.22"]}, "run_times": ["the ground state of a slab in VASP, in PBEsol and then r²SCAN and then HSE06, with its answer to a field (153 atoms): 2,057 s on 16 vCPUs (AMD EPYC).", "a core hole of a slab in VASP, in PBEsol and then r²SCAN and then HSE06, 5 runs (153 atoms): 974 to 1,342 s each on 16 vCPUs (AMD EPYC, Intel Xeon)."]}